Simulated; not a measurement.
{"formula": "Rb2Y2Te3Se", "space_group": "P3m1", "property": "electric field gradients and quadrupole couplings", "method": {"name": "r²SCAN+rVV10", "program": "dft", "known_error": "In our tests on 74 crystals, 83 quadrupole couplings of various elements lay typically 10% from the measured ones, and within 25% four times in five, though small ones can be far off."}, "notes": ["The gradients are for atoms at rest. Vzz is the tensor's principal value of largest size. A coupling is the size of eQVzz/h, for the isotope's tabulated quadrupole moment Q (Stone, IAEA, INDC(NDS)-0833, 2021). A site's number counts its element's sites in the structure's order.", "Spin–orbit coupling is left out, which can move the gradients at and beside Te. In our tests it moved some heavy elements' by next to nothing, and Bi's in Bi₂Se₃ by over half.", "The remaining notes are on the crystal's structure and ground state.", "The gap in r²SCAN+rVV10 is typically 20 to 30% too narrow, by our tests.", "With spin–orbit coupling a gap in r²SCAN+rVV10 is usually too narrow, so it needn't be nearer the real one than the gap without."], "values": {"sites": {"Rb1": {"Vzz_1e21_V_per_m2": -4.33, "asymmetry": 0.0, "Vzz_axis": "along c", "isotope": "87Rb", "quadrupole_coupling_size_MHz": 14.0, "highest_NQR_line_MHz": 7.0}, "Rb2": {"Vzz_1e21_V_per_m2": -4.56, "asymmetry": 0.0, "Vzz_axis": "along c", "isotope": "87Rb", "quadrupole_coupling_size_MHz": 14.7, "highest_NQR_line_MHz": 7.36}, "Y1": {"Vzz_1e21_V_per_m2": 1.52, "asymmetry": 0.0}, "Y2": {"Vzz_1e21_V_per_m2": -0.39, "asymmetry": 0.0}, "Te1": {"Vzz_1e21_V_per_m2": 0.056, "asymmetry": 0.0}, "Te2": {"Vzz_1e21_V_per_m2": 1.09, "asymmetry": 0.0}, "Te3": {"Vzz_1e21_V_per_m2": 1.02, "asymmetry": 0.0}, "Se": {"Vzz_1e21_V_per_m2": -2.57, "asymmetry": 0.0}}}, "structure": {"cell": {"a": 4.403, "c": 16.685}, "sites": [["Rb", "1a", 0, 0, 0], ["Rb", "1b", "1/3", "2/3", 0.4863], ["Y", "1c", "2/3", "1/3", 0.2286], ["Y", "1c", "2/3", "1/3", 0.7432], ["Te", "1a", 0, 0, 0.334], ["Te", "1a", 0, 0, 0.6388], ["Te", "1b", "1/3", "2/3", 0.8476], ["Se", "1b", "1/3", "2/3", 0.141]], "relaxed_in": "r²SCAN+rVV10", "starting_structure": "a calculated one from the Open Quantum Materials Database"}, "ground_state": {"method": "r²SCAN+rVV10", "program": "dft", "energy_above_hull_meV_per_atom": 14, "magnetic_order": "none"}, "run_times": {"this_property": ["r²SCAN+rVV10 single point with electric field gradients (8 atoms, 225 k-points): 43 s on 4 vCPUs (Intel Xeon)."]}}